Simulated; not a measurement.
{"formula": "SrZnPF", "space_group": "P4/nmm", "property": "large polarons", "method": {"name": "r²SCAN, by Fröhlich's model and Feynman's solution of it, from the band masses, the Born charges and the vibrations at Γ", "program": "dft", "known_error": "In our tests on six simple semiconductors and halides, the electrons' coupling lay within 20% of the value that follows from measurements in five (listed by Devreese, arXiv:cond-mat/0004497) and was half of it in CuCl (whose measured phonon we took from memory), and holes, edges of d or f bands and compounds of Pb, Bi or Po weren't tested."}, "notes": ["Masses are in electron masses, at the polar phonons' energy from each band edge, and α is the Fröhlich coupling. The model leaves out short-range forces, which can trap a carrier whatever its α.", "The remaining notes are on the crystal's structure and ground state.", "The gap in r²SCAN is typically 20 to 30% too narrow, by our tests."], "caution": "Some of these results are doubtful; see the notes after them.", "structure": {"origin_choice": 2, "cell": {"a": 4.014, "c": 9.014}, "sites": [["Sr", "2c", 0.25, 0.25, 0.3411], ["Zn", "2a", 0.75, 0.25, 0], ["P", "2c", 0.25, 0.25, 0.8394], ["F", "2b", 0.75, 0.25, 0.5]], "relaxed_in": "r²SCAN", "starting_structure": "a measured one from the Crystallography Open Database"}, "values": {"electron_frohlich_coupling": 1.09, "electron_polaron_binding_meV": 43, "electron_polaron_mass_m_e": 0.33, "hole_frohlich_coupling": null, "hole_polaron_binding_meV": null, "hole_polaron_mass_m_e": null, "mean_longitudinal_polar_phonon_meV": 39}, "ground_state": {"method": "r²SCAN", "program": "dft", "energy_above_hull_meV_per_atom": 0, "magnetic_order": "none"}, "notes_on_the_results": {"notes": ["ε∞ is 6.24 and ε₀ is 15.1, and 1/ε∞ − 1/ε₀, as a mean over directions, is 0.0967. The longitudinal polar modes that screen most lie between 39 and 46 meV.", "Electrons, at Γ: the conductivity mass is 0.26, and α uses ⟨√m⟩² = 0.31. Summed over the polar modes, α is 1.09, and with a mean phonon of 39 meV the length √(ħ/2mω) is 17.7 Å. The polaron is bound by 42.7 meV, and its mass is 0.33. With the band's anisotropy, the coupling is taken to add to the polaron's mass as α = 1.28 would in a round band. By direction and band, the masses run from about 0.18 to 1.6 or more, so one mass stands for them only roughly.", "Holes, at Γ: their bands are flat in some direction, so they have no mass, and the model doesn't apply.", "With so narrow a calculated gap, ε∞ and a light band's mass can be far off, and the polarons' values with them."]}, "run_times": {"this_property": ["r²SCAN DFPT Γ-point phonons, permittivity and Born charges with their ground state (8 atoms, 144 k-points, 768-point k-mesh for the field's response in a reduced basis): 94 s on 16 vCPUs (AMD EPYC).", "r²SCAN single point with band energies (8 atoms, 64 k-points, bands at 49 k-points): 8 s on 4 vCPUs (Intel Xeon).", "Together these used 26 vCPU-minutes."]}}